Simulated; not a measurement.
{"formula": "Y2Te3", "space_group": "R-3m", "property": "point defect", "of": {"defect": "Y vacancy"}, "method": {"name": "HSE06 supercell at one k-point, with the atoms held where r²SCAN+rVV10 left them after a search in PBEsol, and corrected for its size", "program": "VASP 6.6.1, with our DFT code for the band gap and the permittivities, and pydefect 0.10.1 for the correction", "known_error": "This sort of defect wasn't checked systematically, but donors' levels deeper than 0.1 eV were 0.3 eV from measured ones on average, and anion vacancies' 0.5 eV; it binds localised holes less deeply than our study in r²SCAN, by up to 2 eV in the widest gaps."}, "notes": ["Charges from +3 to −3 were calculated, in a supercell of 50 atoms whose images lie 11.5 Å apart. There, at one mean-value k-point, away from Γ, VASP relaxed 48 defect structures with PBEsol, and then, with r²SCAN+rVV10, the best at each charge that the defect held. A relaxation stops, often at its first step in the second functional, once it is predicted to gain under 4 meV more in the first or 8 meV in the second, and that gain is counted. One that runs out of steps may have up to 50 meV left. The size correction (after Kumagai and Oba) uses a static permittivity of 7.7 to 17.2 by axis.", "At a charge of −1 or above, the vacancy's holes can bond the anions around it in many ways. So further starting structures brought those anions together, or moved one towards the empty site. The most promising new structures, if any, were also relaxed in r²SCAN+rVV10, and count where it finds them clearly lower. A still lower one isn't ruled out.", "Only the nearest neighbours are listed, so longer bonds may be left out.", "The remaining notes are on the crystal's structure and ground state.", "The gap in r²SCAN+rVV10 is typically 20 to 30% too narrow, by our tests.", "With spin–orbit coupling a gap in r²SCAN+rVV10 is usually too narrow, so it needn't be nearer the real one than the gap without."], "caution": "The crystal's structure or ground state is in some doubt; see the notes after the results.", "values": {"host_band_gap_eV": 1.51, "stable_charges": [1, -2, -3], "transition_levels": [{"charges": "+1/-2", "above_valence_band_eV": 0.79, "below_conduction_band_eV": 0.72}, {"charges": "-2/-3", "above_valence_band_eV": 0.92, "below_conduction_band_eV": 0.59}]}, "structure": {"cell": {"a": 4.365, "c": 31.413}, "sites": [["Y", "6c", 0, 0, 0.3969], ["Te", "3a", 0, 0, 0], ["Te", "6c", 0, 0, 0.2196]], "relaxed_in": "r²SCAN+rVV10", "starting_structure": "a calculated one from the Alexandria database"}, "ground_state": {"method": "r²SCAN+rVV10", "program": "our DFT code", "energy_above_hull_meV_per_atom": 74, "magnetic_order": "none"}, "notes_on_the_results": {"notes": ["VASP then ran HSE06 on seven of the defect's structures and on the perfect cell, with the atoms held. Those are the states that were stable in r²SCAN or might become so, and the hybrid hasn't tested any other charge. The valence-band top is the perfect cell's highest level, moved by r²SCAN's step from its k-point to the true top, and the gap of 1.5 eV is HSE06's by our DFT code. These values leave out spin–orbit coupling, which narrows the ground state's gap by 0.21 eV.", "As the Fermi level rises through the gap, the defect's charge goes from +1 to −2, then −3. (+1/−2) lies 0.79 eV above the valence-band top and 0.72 eV below the conduction-band bottom. It takes more than one electron at once (negative U), and there the charge 0 lies 0.49 eV higher and −1 lies 0.12 eV higher. (−2/−3) lies 0.92 eV above the valence-band top and 0.59 eV below the conduction-band bottom.", "Counting from the valence-band top, the study from r²SCAN+rVV10's energies, in the same gap, has (+1/−2) at 0.62 eV; (−2/−3) at 1.01 eV. That study's energy at a charge of −2 isn't plain r²SCAN's, whose self-interaction tends to spread a carrier. The trapped hole's energy is taken from its orbital, as calculated in the same structure without that carrier.", "At a charge of −3, its 6 nearest Te (at first 2.97 to 3.22 Å away) move by under 0.05 Å on average. At a charge of −2, with one unpaired electron and 66% of the atoms' spin on one Te, its 6 nearest Te (at first 2.97 to 3.22 Å away) move by under 0.05 Å on average. At a charge of +1, one Te atom nearby moves 2.5 Å, into the empty site, and then has 2 Te at 2.82 Å.", "With self-interaction taken out, the study in r²SCAN traps a hole 1.01 eV from the valence-band top, at a charge of −2. Methods can differ by half an eV or more on such a carrier, even on one structure.", "The remaining notes are on the crystal's structure and ground state.", "The crystal lies 74 meV per atom above another structure of this formula, one from the Materials Project in space group Fddd."]}, "run_times": {"this_property": ["Our DFT code, r²SCAN single point, 2 runs (5 atoms): 5 s (64 k-points) and 9 s (338 k-points) on 4 vCPUs (Intel Xeon).", "Our DFT code, r²SCAN single point with band energies, 4 runs (5 atoms): from 7 s (64 k-points, bands at 19 k-points) to 9 s (64 k-points, bands at 49 k-points) on 4 vCPUs (Intel Xeon), summing to 31 s.", "Our DFT code, HSE06 single point with band energies (5 atoms, 100 k-points, bands at 4 k-points): 80 s on 16 vCPUs (Intel Xeon).", "Our DFT code, r²SCAN DFPT Γ-point phonons, permittivity and Born charges with their ground state (5 atoms, 100 k-points, 500-point k-mesh for the density and further k-points of its own for the field's response): 71 s on 16 vCPUs (Intel Xeon).", "pydefect, finite-size charge corrections, 68 runs: 1 to 5 s each on 4 vCPUs, summing to 2.9 min.", "Its runs, timed or not, include those on the perfect crystal, and the semilocal search for the defect's structures."]}}